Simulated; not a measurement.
{"formula": "NaTl4I5", "space_group": "Immm", "property": "Bader charges", "method": {"name": "r²SCAN+rVV10, with Bader's analysis of the density", "program": "our DFT code", "known_error": "In our tests on over 100 crystals, our DFT code's and VASP's mean charges of an element differed by 0.01 e in the median, and by about 0.3 e at most, in perchlorates, where our DFT code's match a calculation with all the electrons."}, "notes": ["Sites are numbered by element in the order of the structure's list, and are given only where an element's atoms differ by 0.05 e or more.", "A Bader charge is not an oxidation state: in a salt it's usually smaller, and in an alloy it also counts how the atoms share the space.", "Our own script averages the atoms' charges, and gives any maximum of the density on a bond between two like atoms of a non-metal or metalloid to those atoms.", "The values leave out spin–orbit coupling.", "The remaining notes are on the crystal's structure and ground state.", "Without spin–orbit coupling, the gap in r²SCAN+rVV10 of a halide of Tl or Pb is typically about 10% too narrow.", "With spin–orbit coupling a gap in r²SCAN+rVV10 is usually too narrow, so it needn't be nearer the real one than the gap without."], "values": {"mean_charges_e": {"Na": 0.87, "Tl": 0.58, "I": -0.64}, "charges_of_unlike_sites_e": {"I1": -0.66, "I2": -0.69, "I3": -0.58}, "mean_basin_volumes_Å3": {"Na": 10.9, "Tl": 33.4, "I": 51.5}}, "structure": {"cell": {"a": 4.757, "b": 6.875, "c": 24.593}, "sites": [["Na", "2a", 0, 0, 0], ["Tl", "4i", 0, 0, 0.1939], ["Tl", "4i", 0, 0, 0.3995], ["I", "2d", 0.5, 0, 0.5], ["I", "4j", 0.5, 0, 0.0881], ["I", "4j", 0.5, 0, 0.2953]], "relaxed_in": "r²SCAN+rVV10", "starting_structure": "a calculated one from the Alexandria database"}, "ground_state": {"method": "r²SCAN+rVV10", "program": "our DFT code", "energy_above_hull_meV_per_atom": 24, "magnetic_order": "none"}, "run_times": {"this_property": ["Our DFT code, r²SCAN+rVV10 single point with Bader charges (10 atoms, 96 k-points): 34 s on 4 vCPUs (Intel Xeon)."]}}